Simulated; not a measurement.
{"formula": "Cs3DyY2Se6", "space_group": "C2/m", "property": "band gap", "method": {"name": "HSE06, without phonons or spin–orbit coupling", "program": "our DFT code", "known_error": "In our tests on six semiconductors with 4f electrons in the core, HSE06's gap was narrower than the measured one, mostly an edge of absorption, by 0.35 eV on average and by up to 0.6."}, "notes": ["HSE06's band edges were sought on its k-mesh, at points where the ground state's bands lie at or near their edges, and where its own levels pointed to a narrower gap. So a place that symmetry doesn't fix is usually taken from those bands, and is only rough.", "Real 4f levels can lie within the gap, and absorb light below it.", "Coordinates of k are in the reciprocal axes of the conventional cell.", "The remaining notes are on the crystal's structure and ground state.", "Dy is calculated as trivalent, with its 4f electrons held in the core, so their moment and levels are left out. Its PAW file is pslibrary's, regenerated with an added f projector that was set by agreement with VASP."], "structure": {"cell": {"a": 7.291, "b": 12.635, "c": 8.66, "beta": 106.29}, "sites": [["Cs", "2a", 0, 0, 0], ["Cs", "4g", 0, 0.3333, 0], ["Dy", "2d", 0, 0.5, 0.5], ["Y", "4h", 0, 0.1666, 0.5], ["Se", "4i", 0.2296, 0, 0.687], ["Se", "8j", 0.2285, 0.3337, 0.6868]], "relaxed_in": "r²SCAN+rVV10", "starting_structure": "a calculated one from the Alexandria database"}, "values": {"band_gap_eV": 2.61, "gap_type": "indirect", "valence_top_at": "Γ", "conduction_bottom_at": "zone-boundary point k = (0, 1, 0)", "least_direct_gap_eV": 3.07, "least_direct_gap_at": "near k = (0.51, 0.3, −0.45)"}, "ground_state": {"method": "r²SCAN+rVV10", "program": "our DFT code", "energy_above_hull_meV_per_atom": 1, "band_gap_eV": 2.12, "magnetic_order_without_4f_moments": "none"}, "run_times": {"this_property": ["Our DFT code, HSE06 single point with band energies (12 atoms, 30 k-points, bands at 5 k-points): 3.8 min on 16 vCPUs (Intel Xeon)."]}}